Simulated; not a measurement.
{"formula": "Mn2PtAl", "space_group": "I-4m2", "property": "magnetocrystalline anisotropy and orbital moments", "method": {"name": "r²SCAN with spin–orbit coupling, in the projected form, by second variation, summed by tetrahedra, without the spins' canting", "program": "dft", "known_error": "On 20 ferromagnetic metals in our tests, given their measured structures and orders, it had the measured easy direction for 16 and the anisotropy constant within a factor of two for 10, but another order can reverse its sign. r²SCAN has no unique form for spins that can tilt. On 60 random magnets with small cells, in the DFT code but with smearing, older PAW data and coarser k-meshes, the spin–orbit part in its multicollinear form, which we trust less, differed from the projected form's by a median of 21%, and had the other sign for 6."}, "notes": ["In the calculated order, spins are opposed in 3/4 of the Mn1–Mn2 pairs at 2.70 Å. An element's sites are numbered as they come in the structure. The real crystal's pattern can be another.", "With so heavy an element, second variation can be a third off a self-consistent result.", "The anisotropy is for 0 K, and includes the dipolar energy. We haven't tested the orbital moments against measurements.", "The remaining notes are on the crystal's structure and ground state.", "r²SCAN can give a metal moments that are too large, or that the real one lacks, and can choose the wrong order.", "r²SCAN's large moments on Mn made several metals' volumes over 5% too large in our tests."], "caution": "The crystal's structure or ground state is in some doubt; see the notes after the results.", "structure": {"cell": {"a": 3.959, "c": 7.319}, "sites": [["Mn", "2a", 0, 0, 0], ["Mn", "2c", 0, 0.5, 0.25], ["Pt", "2b", 0, 0, 0.5], ["Al", "2d", 0, 0.5, 0.75]], "relaxed_in": "r²SCAN", "starting_structure": "a calculated one from the Alexandria database"}, "values": {"anisotropy_constant_MJ_per_m3": 3.02, "anisotropy_energy_meV_per_magnetic_atom": 0.54, "easy_axis": "b", "hard_axis": "[1 0 −1]", "direction_is_clear_of_the_k_point_error": true, "orbital_moments_μB": {"spins along b": {"Mn1": 0.032, "Mn2": 0.028, "Pt": 0.024, "Al": -0.002}, "spins along [1 0 0.29]": {"Mn1": 0.032, "Mn2": 0.03, "Pt": 0.026, "Al": -0.002}}}, "ground_state": {"method": "r²SCAN", "program": "dft", "energy_above_hull_meV_per_atom": 4, "magnetic_order": "antiferromagnetic"}, "notes_on_the_results": {"notes": ["Spin–orbit coupling is added to the collinear state by second variation. In r²SCAN the spin moments within atomic spheres are Mn1 ±3.66, Mn2 ±3.74, Pt ±0.09 μB.", "The easiest direction is b. Spins along [1 0 0.29] cost 0.54 meV per magnetic atom more, and along [1 0 −1], the hardest, 1.63. The barrier between the first two is K = 3.02 MJ/m³, to within about 0.10 from the k-points and how they are summed. The order has less symmetry than the crystal, and this is for the domain whose spins are reversed by the shortest step along a and kept by that along b.", "In meV per magnetic atom, the energy along [1 0 0.29] less that along b is made of +0.61 from spin–orbit coupling in second variation with smearing, −0.03 from removing the smearing and −0.04 from the dipolar fields between the atoms (without a sample's shape). Half the change in each element's spin–orbit energy is Mn −0.05, Pt +0.62, Al +0.00. That splits what two elements cause together equally between them, and would add up to the first part if second order were exact.", "Orbital moments are means over a site's atoms, projected on orthogonalised (Löwdin) atomic orbitals, in second variation, and positive where parallel to the atom's spin.", "The dipolar part is summed over the spin density of the run without spin–orbit coupling. It leaves out each atom's field on itself, taking an atom to be all the points that lie nearest to it.", "In its projected form, r²SCAN sees the spin density only along the direction that is being tested, so a tilt of the spins away from that direction has no exchange field. Symmetry lets the spins cant when they lie along some of these directions. The projected form leaves out the energy of that canting, which can exceed the whole anisotropy, and reverse its sign.", "The finest k-mesh has 3,000 points. The directions' energies are summed on it by tetrahedra, which have no smearing but converge more slowly with the k-mesh. The density, the spin and orbital moments and the elements' shares have a Gaussian smearing of 0.1 eV. The PAW data and the cutoff, of 627 eV, are the defaults of the DFT code.", "The remaining notes are on the crystal's structure and ground state.", "In its magnetic order, a distortion strains the crystal by up to 1.2% and shifts atoms by up to 0.04 Å, which is averaged out in the structure that is given."]}, "run_times": {"this_property": ["r²SCAN single point (8 atoms, 375 k-points, spin-polarised): 35 s on 4 vCPUs (Intel Xeon).", "NumPy and SciPy, dipolar sum over the spin density: 3 s on 4 vCPUs (Intel Xeon).", "r²SCAN single point with force-theorem magnetic anisotropy, continued from the converged state (8 atoms, 375 k-points, 3,000-point k-mesh for the non-self-consistent bands, spin-polarised): 12 min on 4 vCPUs (Intel Xeon).", "Together these used 50 vCPU-minutes."]}}